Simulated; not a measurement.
{"formula": "Ir2S2BrCl", "space_group": "Pmm2", "property": "refractive index and optical absorption", "method": {"name": "r²SCAN+rVV10 by independent particles, moved to HSE06's gap, without excitons, local fields, phonons or spin–orbit coupling", "program": "dft", "known_error": "In our tests on 54 crystals with direct gaps over 1.2 eV, it missed the refractive index measured below the gap by 3% on average, while Abbe numbers were about a quarter too high, and absorption near the edge was often only half the measured."}, "notes": ["The onsets share the error of HSE06's gap. We have no test on such crystals, and in our tests on nine compounds of Pd, Pt or Ir without moments, none an oxide, fluoride or chloride, HSE06 missed the measured gap by 0.3 eV on average, either way.", "Coordinates of k are in the reciprocal axes of the conventional cell.", "The remaining notes are on the crystal's structure and ground state.", "The ground state's two gaps alone don't show whether spin–orbit coupling has inverted the bands."], "caution": "Some of these results are doubtful; see the notes after them.", "structure": {"cell": {"a": 3.558, "b": 4.608, "c": 7.635}, "sites": [["Ir", "1a", 0, 0, 0], ["Ir", "1d", 0.5, 0.5, 0.266], ["S", "1b", 0, 0.5, 0.0692], ["S", "1c", 0.5, 0, 0.1961], ["Br", "1b", 0, 0.5, 0.5032], ["Cl", "1c", 0.5, 0, 0.7837]], "relaxed_in": "r²SCAN+rVV10", "starting_structure": "a calculated one, made by putting other elements into a structure from the Materials Project or the Crystallography Open Database and relaxing it with the learned potential PET-OMat"}, "values": {"refractive_index_at_long_wavelengths": 3.35, "electronic_permittivity": 12.1, "refractive_index_at_589_nm": 4.09, "refractive_index_at_589_nm_by_polarisation": {"along a": 3.12, "along b": 6.45, "along c": 2.69}, "birefringence_at_long_wavelengths": 2.108, "birefringence_at_589_nm": 3.756, "abbe_number": null, "onset_of_direct_absorption_at_1_per_μm_eV": 1.17, "onset_above_band_gap_eV": 0.02, "onset_of_direct_absorption_at_10_per_μm_eV": 1.58, "direct_absorption_at_589_nm_per_μm": 29, "efficiency_of_an_ideal_solar_cell_0.5_μm_thick_by_direct_absorption_percent": 32.7}, "ground_state": {"method": "r²SCAN+rVV10", "program": "dft", "energy_above_hull_meV_per_atom": 22, "magnetic_order": "none"}, "notes_on_the_results": {"notes": ["Every transition is moved up by 0.86 eV, which makes the least direct gap 1.17 eV, as in HSE06. That is also its band gap, to within 0.02 eV.", "The transition across r²SCAN+rVV10's least direct gap, at the zone-boundary point k = (0, 0, 0.5), is allowed: its Kane energy 2|p|²/m is 2.07 eV, as a mean over polarisations (0.00 along a, 6.2 along b and 0.00 along c).", "Some polarisation reaches 1 per μm at 1.17 eV, and at 2.62 eV all of them do, a spread of 1.45 eV. By axis, it is first reached at 2.24 eV along a, 1.17 eV along b and 2.62 eV along c.", "Up to 8 eV, the mean ε₂, smoothed by 0.1 eV, has peaks of 16 at 2.2 eV, 8.8 at 4.9 eV and 7.0 at 6.2 eV.", "Light of 589 nm lies above the direct gap, so the index there is the real part of a complex one, which we haven't tested and which can change fast with the wavelength. The mean index doesn't rise from 656 nm to 486, where it is 3.76 and 3.10, so it has no Abbe number.", "The mean indices, the absorption, its onsets and the efficiency are from n and k averaged over the three principal polarisations, whose permittivities are the eigenvalues of the complex tensor. The electronic permittivity is the mean of those eigenvalues in the static limit, and so needn't be the mean index squared. At 589 nm the three polarisations have indices of 2.69, 3.12 and 6.45, and coefficients 4πk/λ of 0.35, 0.82 and 87 per μm. Where the polarisations differ much, a real film or powder can be far from their mean, depending on its grains' size and orientation.", "Sunlight (AM1.5G) offers 42.2 mA/cm² above the band gap of 1.15 eV, of which a film 500 nm thick on a mirror, with no reflection at its front, absorbs 41.3. With only the radiative loss of a perfect absorber with that gap, a film's efficiency would be 32.7%. That is as uncertain as the absorption near the edge.", "The shift exceeds the gap that it corrects, so the strength of the absorption near the edge is uncertain. Local fields would lower the index and the absorption most for light polarised perpendicular to its layers. In our tests on four layered semiconductors, that index less the one within the layers was 0.2 to 0.6 too high, so a large birefringence may be half the real one, and a small one many times too small or of the wrong sign. If p, d or f levels of Ir form a band edge, spin–orbit coupling mixes them, which can shrink the spread between polarisations.", "Spin–orbit coupling, which is left out, widens the least direct gap by 0.16 eV, and may move the onsets by as much.", "The remaining notes are on the crystal's structure and ground state.", "The crystal's relaxation moved far from the starting structure.", "In r²SCAN+rVV10, a gap as narrow as this crystal's is often half the real one, or less."]}, "run_times": {"this_property": ["HSE06 single point with band energies (6 atoms, 120 k-points, bands at 1 k-point): 13 s on 16 vCPUs (AMD EPYC).", "r²SCAN+rVV10 single point with independent-particle optics (6 atoms, 240 k-points, 60-point k-mesh for the optics, 65 bands, k·p interpolation between the k-points): 24 s on 4 vCPUs (AMD EPYC).", "r²SCAN+rVV10 single point with independent-particle optics (6 atoms, 240 k-points, 1 k-point for the optics, 19 empty bands): 51 s on 4 vCPUs (Intel Xeon).", "Together these used 8.5 vCPU-minutes."]}}